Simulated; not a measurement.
{"formula": "Ag5PTe2Se4", "space_group": "Amm2", "property": "band gap", "method": {"name": "HSE06, without phonons or spin–orbit coupling, but for the values that name the coupling", "program": "dft", "known_error": "In our tests HSE06 closed several narrow gaps, of up to 0.3 eV, and an optical one of 0.75 eV. A zero can also be false where the real crystal has a lower symmetry."}, "notes": ["The calculation keeps the crystal's symmetry, so it could miss a gap that needs orbitals or charges to order, or atoms to pair."], "structure": {"cell": {"a": 8.172, "b": 11.865, "c": 6.083}, "sites": [["Ag", "2a", 0, 0, 0], ["Ag", "8f", 0.283, 0.1924, 0.523], ["P", "2b", 0.5, 0, 0.0997], ["Te", "4d", 0, 0.2092, 0.8005], ["Se", "4c", 0.2719, 0, 0.2991], ["Se", "4e", 0.5, 0.1522, 0.8778]], "relaxed_in": "r²SCAN+rVV10", "starting_structure": "a calculated one from the Alexandria database"}, "values": {"band_gap_eV": 0.0, "band_gap_with_spin_orbit_eV": 0.0}, "ground_state": {"method": "r²SCAN+rVV10", "program": "dft", "energy_above_hull_meV_per_atom": 60, "band_gap_eV": 0.0, "band_gap_with_spin_orbit_eV": 0.0, "magnetic_order": "none"}, "notes_on_the_results": {"notes": ["When HSE06 is made self-consistent with spin–orbit coupling, there is still no gap."]}, "run_times": {"this_property": ["HSE06 single point with band energies (12 atoms, 90 k-points, bands at 10 k-points): 59 s on 16 vCPUs (AMD EPYC).", "HSE06 single point (12 atoms, 90 k-points): 32 s on 16 vCPUs (AMD EPYC).", "r²SCAN+SOC single point with band energies (12 atoms, 96 k-points, with a search for the band edges over many further k-points): 80 s on 16 vCPUs (AMD EPYC).", "HSE06+SOC single point with band energies (12 atoms, 90 k-points, bands at 3 k-points): 16 min on 16 vCPUs (AMD EPYC).", "r²SCAN single point (12 atoms, 45 k-points): 14 s on 4 vCPUs (AMD EPYC).", "r²SCAN single point (12 atoms, 384 k-points): 21 s on 16 vCPUs (AMD EPYC).", "r²SCAN single point with band energies (12 atoms, 160 k-points, bands at 152 k-points): 41 s on 16 vCPUs (AMD EPYC).", "Together these used 5.2 vCPU-hours."]}}